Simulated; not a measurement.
{"formula": "La2InSi2", "space_group": "Pbam", "property": "Bader charges", "method": {"name": "r²SCAN, with Bader's analysis of the density", "program": "our DFT code", "known_error": "In our tests on over 100 crystals, our DFT code's and VASP's mean charges of an element differed by 0.01 e in the median, and by about 0.3 e at most, in perchlorates, where our DFT code's match a calculation with all the electrons."}, "notes": ["Sites are numbered by element in the order of the structure's list, and are given only where an element's atoms differ by 0.05 e or more.", "A Bader charge is not an oxidation state: in a salt it's usually smaller, and in an alloy it also counts how the atoms share the space.", "Our own script averages the atoms' charges, and gives any maximum of the density on a bond between two like atoms of a non-metal or metalloid to those atoms.", "Electrons between the atoms, as in an electride, count as an atom's unless the density has a maximum there."], "caution": "The crystal's structure or ground state is in some doubt; see the notes after the results.", "values": {"mean_charges_e": {"La": 1.35, "In": -0.55, "Si": -1.08}, "charges_of_unlike_sites_e": {"Si1": -1.0, "Si2": -1.16}, "mean_basin_volumes_Å3": {"La": 23.9, "In": 31.7, "Si": 24.3}}, "structure": {"cell": {"a": 7.708, "b": 14.991, "c": 4.438}, "sites": [["La", "4g", 0.1136, 0.2172, 0], ["La", "4g", 0.2497, 0.9651, 0], ["In", "4h", 0.0651, 0.6249, 0.5], ["Si", "4h", 0.0503, 0.0752, 0.5], ["Si", "4h", 0.1746, 0.8158, 0.5]], "relaxed_in": "r²SCAN", "starting_structure": "a calculated one from the Materials Project"}, "ground_state": {"method": "r²SCAN", "program": "our DFT code", "energy_above_hull_meV_per_atom": 0, "magnetic_order": "none"}, "notes_on_the_results": {"notes": ["The remaining notes are on the crystal's structure and ground state.", "Learned potentials relaxed some other structures of this formula and put them higher, and DFT didn't calculate them, so one may still be lower."]}, "run_times": {"this_property": ["Our DFT code, r²SCAN single point with Bader charges (20 atoms, 180 k-points): 24 s on 16 vCPUs (AMD EPYC)."]}}